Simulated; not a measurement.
{"formula": "Ag6MnGeS8", "space_group": "F-43m", "property": "plasma frequency and Fermi velocity", "method": {"name": "r²SCAN", "program": "The DFT code and BoltzTraP2 26.3.1", "known_error": "In our tests on 28 metals, its plasma frequencies missed the measured ones by 13% in the median and were mostly too high, most of all in the magnets Fe and FeSn, at 1.7 and 2.6 times the measured."}, "notes": ["BoltzTraP2 interpolated the bands from 189 irreducible k-points. The sums over the Fermi surface are at 300 K, without spin–orbit coupling. The plasma frequency is Drude's, unscreened. All electrons are taken to have one mean free path λ, which isn't calculated. Correlations that make electrons heavier are left out.", "These are the figures of the magnetic order that is given, and can change much with that order.", "The remaining notes are on the crystal's structure and ground state.", "Without a U, r²SCAN can turn an insulating sulfide or selenide with moments into a metal, as r²SCAN did GaV₄S₈ in our tests, though most such metals had no gap in HSE06 either.", "r²SCAN can give a metal moments that are too large, or that the real one lacks, and can choose the wrong order."], "structure": {"cell": {"a": 11.213}, "sites": [["Ag", "24f", 0.2439, 0, 0], ["Mn", "4c", 0.25, 0.25, 0.25], ["Ge", "4d", 0.75, 0.75, 0.75], ["S", "16e", 0.1386, 0.1386, 0.1386], ["S", "16e", 0.6352, 0.6352, 0.6352]], "relaxed_in": "r²SCAN", "starting_structure": "a calculated one, made by putting other elements into a structure from the Materials Project or the Crystallography Open Database and relaxing it with the learned potential PET-OMat"}, "values": {"plasma_frequency_eV": 1.8, "rms_fermi_velocity_1e5_m_per_s": 2.34, "resistivity_times_mean_free_path_1e-16_ohm_m2": 37.7, "spin_polarisation_of_current_percent": 43}, "ground_state": {"method": "r²SCAN", "program": "dft", "energy_above_hull_meV_per_atom": 82, "magnetic_order": "ferromagnetic"}, "notes_on_the_results": {"notes": ["The mean plasma frequency is 1.53 eV for the majority spin and 0.96 eV for the minority spin, which add in squares. In these sums the two spins have 0.39 and 0.11 states per eV and atom, with root-mean-square velocities of 2.26 and 2.61 × 10⁵ m/s. With one relaxation time, the current's spin polarisation is 43%, in favour of the majority spin."]}, "run_times": {"this_property": ["r²SCAN single point with band energies, 5 runs (16 atoms, 676 k-points, spin-polarised): from 73 s (bands at 77 k-points) to 3.5 min (bands at 320 k-points) on 16 vCPUs (AMD EPYC), summing to 11 min.", "BoltzTraP2, band interpolation and Boltzmann transport, 3 runs (16 atoms): from 6 s (14 bands, 32 irreducible k-points) to 6 s (14 bands, 189 irreducible k-points) on 4 vCPUs (AMD EPYC), summing to 18 s.", "Together these used 3.0 vCPU-hours."]}}